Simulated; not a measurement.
{"formula": "Hf2Ir2Au", "space_group": "P4/mbm", "property": "Mössbauer parameters", "of": {"nucleus": "193Ir"}, "method": {"name": "r²SCAN", "program": "dft", "known_error": "These runs use's own PAW data, which differ from the ground state's."}, "notes": ["Spin–orbit coupling is left out, which can move the gradients at and beside Hf, Ir and Au. In our tests it moved some heavy elements' by next to nothing, and Bi's in Bi₂Se₃ by over half."], "values": {"sites": {"Ir": {"isomer_shift_mm_per_s": 1.47, "quadrupole_splitting_mm_per_s": 1.43, "Vzz_1e21_V_per_m2": 9.07, "asymmetry": 0.37, "Vzz_axis": "along c"}}}, "structure": {"cell": {"a": 7.596, "c": 3.122}, "sites": [["Hf", "4g", 0.1607, 0.6607, 0], ["Ir", "4h", 0.3633, 0.8633, 0.5], ["Au", "2b", 0, 0, 0.5]], "relaxed_in": "r²SCAN", "starting_structure": "a calculated one from the Alexandria database"}, "ground_state": {"method": "r²SCAN", "program": "dft", "energy_above_hull_meV_per_atom": 75, "magnetic_order": "none"}, "notes_on_the_results": {"notes": ["The parameters are for atoms at rest. Velocities are for the γ ray of 73 keV. The splitting has the sign of eQVzz, for the ground level's tabulated quadrupole moment Q of +751 mb (Stone, IAEA, INDC(NDS)-0833, 2021).", "At Ir, a coarser mesh of k-points changes the quadrupole splitting by 0.13 mm/s.", "By Löwdin's projections in the DFT code, Ir's d orbitals hold 8.05 electrons, and dxy + dx²−y² − (dxz + dyz)/2 − dz² is +0.10, with z along the axis of Vzz. These counts move charge from anions to cations, so they compare only between sites with like neighbours, and to about 0.03 electron. A positive imbalance makes Vzz more positive, but uneven p orbitals, which aren't counted, often outweigh it.", "The isomer shift is against Ir metal, from the density at the nucleus by a straight line that is fitted to the measured shifts of 7 sites. So few sites make the known error itself unsure, and five of them are complex ions, which we calculated in salts of our own choice."]}, "run_times": {"this_property": ["r²SCAN single point with electric field gradients (10 atoms, 2,176 k-points): 3.0 min on 4 vCPUs (Intel Xeon).", "r²SCAN single point with electric field gradients on a coarser k-mesh as a check (10 atoms, 1,000 k-points): 3.1 min on 4 vCPUs (Intel Xeon).", "r²SCAN single point (10 atoms, 500 k-points): 48 s on 4 vCPUs (Intel Xeon).", "Together these used 28 vCPU-minutes."]}}